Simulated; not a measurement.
{"formula": "MgZrTi2", "space_group": "P4mm", "property": "plasma frequency and Fermi velocity", "method": {"name": "r²SCAN", "program": "The DFT code and BoltzTraP2 26.3.1", "known_error": "In our tests on 28 metals, its plasma frequencies missed the measured ones by 13% in the median and were mostly too high, most of all in the magnets Fe and FeSn, at 1.7 and 2.6 times the measured."}, "notes": ["BoltzTraP2 interpolated the bands from 1496 irreducible k-points. The sums over the Fermi surface are at 300 K, without spin–orbit coupling. The plasma frequency is Drude's, unscreened. All electrons are taken to have one mean free path λ, which isn't calculated. Correlations that make electrons heavier are left out."], "structure": {"cell": {"a": 2.953, "c": 9.172}, "sites": [["Mg", "1a", 0, 0, 0], ["Zr", "1b", 0.5, 0.5, 0.2861], ["Ti", "1a", 0, 0, 0.5246], ["Ti", "1b", 0.5, 0.5, 0.734]], "relaxed_in": "r²SCAN", "starting_structure": "a calculated one from the Alexandria database"}, "values": {"plasma_frequency_eV": 2.65, "rms_fermi_velocity_1e5_m_per_s": 2.69, "resistivity_times_mean_free_path_1e-16_ohm_m2": 21.8, "lowest_plasma_frequency_eV": 2.44, "highest_plasma_frequency_eV": 2.76, "resistivity_times_mean_free_path_along_best_axis_1e-16_ohm_m2": 19.7, "resistivity_times_mean_free_path_along_worst_axis_1e-16_ohm_m2": 28.0}, "ground_state": {"method": "r²SCAN", "program": "dft", "energy_above_hull_meV_per_atom": 57, "magnetic_order": "none"}, "notes_on_the_results": {"notes": ["The plasma frequency is 2.76 eV in the ab plane and 2.44 along c, with a root mean square of 2.65. On their own k-mesh, these sums have 0.75 states per eV and atom at the Fermi level.", "The resistivity times λ is 19.7 × 10⁻¹⁶ Ω m² in the ab plane and 28.0 along c, with a harmonic mean of 21.8."]}, "run_times": {"this_property": ["r²SCAN single point with band energies, 6 runs (4 atoms, 588 k-points): from 12 s (bands at 105 k-points) to 18 s (bands at 320 k-points) on 4 vCPUs (AMD EPYC), summing to 90 s.", "r²SCAN single point with band energies (4 atoms, 588 k-points, bands at 1,496 k-points): 12 s on 16 vCPUs (AMD EPYC).", "BoltzTraP2, band interpolation and Boltzmann transport, 4 runs (4 atoms, 4 bands): from 3 s (105 irreducible k-points) to 19 s (1,496 irreducible k-points) on 4 vCPUs (AMD EPYC), summing to 32 s.", "Together these used 11 vCPU-minutes."]}}